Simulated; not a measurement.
{"material": "amorphous Ni₆₀Fe₁₃B₁₂Si₁₀Cr₅", "nominal_atomic_percent": {"B": 12.0, "Cr": 5.0, "Fe": 13.0, "Ni": 60.0, "Si": 10.0}, "how_its_cells_were_made": "The learned potential PET-OMat-S 1.0 cooled 6 melts of about 100 atoms (starting temperature 2600 to 3000 K) at 71 to 83 K/ps, with its pressure corrected to DFT's, to 45% of their starting temperature, and then to 300 K in a few ps. VASP, in r²SCAN at one k-point, with collinear spin from a ferromagnetic start, then relaxed each glass's atoms and volume at 0 K. So fast a quench leaves more disorder than a real glass has, and the composition may really crystallise or unmix.", "cell": "Number 4 of 6. One cell's values scatter about the glass's.", "atoms_in_the_cell": {"B": 12, "Cr": 5, "Fe": 13, "Ni": 60, "Si": 10}, "structure": {"method": "A learned potential's quench, relaxed in r²SCAN by VASP.", "cubic_cell_side_angstrom": 10.145, "positions_angstrom": {"B": [[0.49, 0.11, 6.14], [7.19, 8.5, 6.47], [8.43, 3.16, 1.22], [8.06, 10.07, 1.89], [0.36, 3.76, 7.9], [3.99, 10.14, 7.98], [0.95, 0.59, 9.29], [7.68, 0.72, 8.42], [3.87, 1.87, 4.77], [3.03, 7.26, 5.99], [4.49, 3.42, 2.11], [2.73, 6.64, 2.93]], "Cr": [[5.24, 7.28, 6.52], [8.65, 2.57, 7.44], [0.45, 4.16, 5.72], [4.49, 6.54, 4.43], [8.41, 3.48, 3.4]], "Fe": [[3.68, 5.32, 6.75], [9.14, 1.19, 0.06], [9.27, 1.88, 5.25], [3.11, 1.46, 9.39], [0.42, 3.53, 1.43], [2.5, 4.38, 3.22], [3.48, 7.84, 8.03], [2.52, 3.63, 7.97], [3.81, 9.27, 6.03], [1.54, 6.07, 7.27], [4.37, 8.14, 2.31], [8.24, 4.72, 5.55], [6.53, 5.04, 3.43]], "Ni": [[9.67, 0.37, 7.84], [1.51, 7.21, 9.47], [1.3, 8.34, 6.06], [7.21, 1.73, 1.7], [6.26, 3.97, 1.21], [5.23, 5.97, 8.68], [0.84, 4.94, 9.46], [1.91, 5.73, 1.35], [6.9, 2.8, 5.38], [8.88, 3.78, 9.58], [4.95, 1.92, 0.81], [7.91, 8.18, 1.09], [4.68, 9.59, 9.75], [0.04, 9.03, 9.71], [3.11, 2.1, 2.89], [10.08, 10.08, 4.24], [3.43, 1.55, 6.91], [7.32, 6.96, 5.17], [9.96, 9.39, 1.87], [8.46, 5.27, 1.45], [3.54, 0.11, 1.51], [5.93, 5.08, 5.86], [2.71, 3.36, 5.47], [4.63, 3.9, 4.18], [0.85, 2.53, 9.35], [9.43, 1.48, 2.44], [9.27, 5.23, 7.65], [4.15, 0.04, 3.81], [5.4, 1.01, 5.63], [8.05, 8.84, 8.38], [7.52, 0.85, 3.99], [6.93, 0.04, 10.13], [4.68, 3.59, 9.09], [5.5, 1.92, 3.28], [9.05, 8.82, 5.94], [0.22, 5.12, 3.27], [6.82, 4.03, 7.82], [6.14, 6.41, 0.96], [8.23, 8.74, 3.53], [9.79, 6.51, 5.55], [7.36, 6.67, 7.54], [5.66, 1.5, 8.14], [2.86, 3.48, 0.73], [3.9, 7.26, 0.23], [1.96, 6.05, 4.81], [1.93, 9.93, 7.74], [5.78, 9.31, 7.63], [6.05, 9.79, 2.29], [6.08, 9.02, 4.85], [1.01, 2.03, 6.88], [1.37, 1.18, 1.1], [4.31, 5.46, 2.09], [2.71, 8.3, 4.09], [0.91, 2.63, 3.75], [1.98, 8.17, 1.69], [2.09, 0.74, 5.07], [9.06, 6.74, 9.56], [7.54, 0.47, 6.45], [0.39, 7.67, 3.55], [6.39, 7.38, 3.01]], "Si": [[6.93, 2.48, 9.67], [1.78, 0.01, 2.97], [8.58, 6.46, 3.4], [6.24, 7.93, 9.49], [3.11, 5.4, 9.41], [4.92, 3.2, 6.66], [2.43, 9.26, 9.92], [7.28, 5.38, 9.53], [10.12, 7.04, 1.33], [9.91, 7.63, 7.7]]}}, "density": {"method": "The volume that VASP's r²SCAN gave after the learned potential's quench.", "known_error": "Against 31 measured amorphous metals it was 3% high on average, and its root-mean-square error in a change was 9%.", "g_per_cm3": 7.82}}